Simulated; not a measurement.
{"formula": "Ca3AlAs3", "space_group": "Pnma", "property": "electronic permittivity and Born charges", "method": {"name": "HSE06 perturbation theory, with the ions held, on the structure from r²SCAN", "program": "dft", "known_error": "In our tests of HSE06 on 19 crystals without moments, the electronic permittivity was typically 2% from the measured one, and at worst 35% too low."}, "notes": ["Those differ slightly, which adds to the error of any difference between the runs, and can by itself fail a check.", "The indices and the reflectance, at normal incidence, hold well below the gap and above the vibrations, and the polarisability is by Clausius and Mossotti's relation. A single permittivity is a mean over directions, and the single index and the reflectance follow from the mean electronic permittivity. The principal indices are listed lowest first, and the birefringence is their spread.", "Tensors have x along a and y in the plane of a and b, and a Born tensor is that of the atom at its site's listed position, with a row for each direction of the field. An element's sites are numbered in the structure's order.", "The structure's stability wasn't tested in HSE06."], "caution": "Some of these results are doubtful; see the notes after them.", "values": {"electronic_permittivity": 8.2, "refractive_index": 2.86, "principal_refractive_indices": [2.821, 2.868, 2.898], "birefringence": 0.077, "reflectance_below_the_gap": 0.233, "electronic_polarisability_Å3_per_formula_unit": 29.0, "electronic_permittivity_tensor": [[7.96, 0, 0], [0, 8.4, 0], [0, 0, 8.23]], "born_charges_e": [{"site": "Ca1", "mean": 2.45, "tensor": [[2.71, 0, -0.24], [0, 2.19, 0], [-0.48, 0, 2.45]]}, {"site": "Ca2", "mean": 2.04, "tensor": [[2.1, 0, -0.28], [0, 2.29, 0], [-0.08, 0, 1.73]]}, {"site": "Ca3", "mean": 2.33, "tensor": [[2.0, 0, -0.25], [0, 2.3, 0], [0.07, 0, 2.7]]}, {"site": "Al", "mean": 2.11, "tensor": [[1.81, 0, 0.03], [0, 2.6, 0], [-0.23, 0, 1.91]]}, {"site": "As1", "mean": -3.02, "tensor": [[-2.75, 0, -0.22], [0, -3.75, 0], [-0.17, 0, -2.56]]}, {"site": "As2", "mean": -2.95, "tensor": [[-2.77, 0, -0.14], [0, -2.44, 0], [0.16, 0, -3.64]]}, {"site": "As3", "mean": -2.96, "tensor": [[-3.1, 0, 0.13], [0, -3.2, 0], [0.33, 0, -2.59]]}]}, "structure": {"cell": {"a": 12.234, "b": 4.194, "c": 13.418}, "sites": [["Ca", "4c", 0.0678, 0.25, 0.1061], ["Ca", "4c", 0.2725, 0.25, 0.2876], ["Ca", "4c", 0.3526, 0.25, 1.0001], ["Al", "4c", 0.0597, 0.25, 0.7026], ["As", "4c", 0.0416, 0.25, 0.351], ["As", "4c", 0.1022, 0.25, 0.8847], ["As", "4c", 0.2452, 0.25, 0.6251]], "relaxed_in": "r²SCAN", "starting_structure": "a calculated one from the Materials Project"}, "ground_state": {"method": "r²SCAN", "program": "dft", "energy_above_hull_meV_per_atom": 0, "magnetic_order": "none"}, "notes_on_the_results": {"notes": ["The field's k-mesh was a little too coarse. So HSE06's response is corrected by two thirds of the change that r²SCAN shows from that mesh to a converged one, since HSE06's electronic permittivity changed by about that share in our tests. Uncorrected, the mean electronic permittivity is 7.95.", "Where the gap without exact exchange is narrow or closed, as it is here, HSE06's electronic permittivity can be far off.", "The remaining notes are on the crystal's structure and ground state.", "Learned potentials relaxed some other structures of this formula and put them higher, and DFT didn't calculate them, so one may still be lower.", "At its size, the gap in r²SCAN is typically 20 to 40% too narrow, by our tests, and can be under half the real one."]}, "run_times": {"this_property": ["HSE06 single point (28 atoms, 12 k-points): 48 s on 16 vCPUs (AMD EPYC).", "HSE06 DFPT permittivity and Born charges with their ground state (28 atoms, 12 k-points): 45 min on 32 vCPUs (AMD EPYC).", "r²SCAN DFPT permittivity and Born charges with their ground state (28 atoms, 12 k-points): 4.6 min on 16 vCPUs (AMD EPYC).", "r²SCAN DFPT permittivity and Born charges with their ground state (28 atoms, 40 k-points, 176-point k-mesh for the density and further k-points of its own for the field's response): 9.3 min on 16 vCPUs (AMD EPYC).", "Together these used 28 vCPU-hours."]}}